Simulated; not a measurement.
{"formula": "Ti2AlO", "space_group": "P6_3/mmc", "property": "dilute substitutional solute", "of": {"solute": "Co"}, "method": {"name": "r²SCAN supercell, relaxed in a fixed cell and corrected for its strain", "program": "dft", "known_error": "In pure non-magnetic metals, plain r²SCAN missed 22 measured heats of solution by 0.13 eV on average and up to 0.5, 32 changes of volume by 0.6 Å³ and up to 3.8, with transition metals' the worst, and 18 bindings with a vacancy by 0.07 eV and up to 0.2, and all three heats at saturation were 0.3 to 0.7 eV too high; no compound was checked."}, "notes": ["One atom of Co took the place of one of Al or Ti or O in a supercell of 96 atoms that repeats every 10.0 Å, and the atoms were relaxed in the fixed cell. Each of three unlike sites was calculated."], "values": {"replaces": "Al", "heat_of_solution_from_its_element_eV": 0.68, "chemical_potential_of_the_replaced_atom_for_that_heat_from_its_element_eV": -0.72, "heat_of_solution_at_saturation_eV": 1.37, "change_of_volume_Å3_per_solute_atom": -1.9, "solute_moment_μB": 2.0}, "structure": {"cell": {"a": 2.892, "c": 14.132}, "sites": [["Ti", "4f", "1/3", "2/3", 0.5937], ["Al", "2c", "1/3", "2/3", 0.25], ["O", "2a", 0, 0, 0]], "relaxed_in": "r²SCAN", "starting_structure": "a calculated one, made by putting other elements into a structure from the Materials Project or the Crystallography Open Database and relaxing it with the learned potential PET-OMat"}, "ground_state": {"method": "r²SCAN", "program": "dft", "energy_above_hull_meV_per_atom": 64, "magnetic_order": "none"}, "notes_on_the_results": {"notes": ["Its heat of solution on Al is 0.68 eV, counted from ferromagnetic fcc Co (space group Fm-3m, lower in r²SCAN than its usual form). By these energies the host lies above a mixture of other phases, and so can't grow in equilibrium. The conditions that those would set stand in for its growth, and of them the one that favours the solute most is taken, with a chemical potential, counted from the element at 0 K, of −0.72 eV for Al, in equilibrium with solid TiO from the Materials Project, solid Ti₃Al₂O from Alexandria and solid Ti₂O from the Materials Project. The heat would be 1.43 eV on Ti and 2.96 eV on O, in the growth that favours each. So those differences needn't be site preferences. The Co prefers the site of Al to that of Ti by 0.90 eV where the host is grown poorest in Al or O, and the site of Al to that of Ti by 0.60 eV where it is poorest in Ti. At saturation the heat on Al is 1.37 eV, with chemical potentials, counted from the elements at 0 K, of −0.68 eV for Co and −0.72 eV for Al, in equilibrium with solid TiO from the Materials Project, solid Ti₃Al₂O from Alexandria, solid Co₂TiAl from the Materials Project and solid Ti₂O from the Materials Project. That heat depends on how stable solid Ti₃Al₂O really is, for which only a predicted structure was used. The higher the heat at saturation, the less dissolves. The host lies 64 meV per atom above its competing phases of other formulas, and is taken as level with them for the chemical potentials, which is a convention: setting them by the host and some of those phases could move a heat by many times that much. r²SCAN puts the magnetic metal Co too low in energy beside many of its compounds, so a heat that is counted from it may be some tenths of an eV too high, above all where the solute loses its moment.", "With the Co on Al, relaxing moves the nearest atoms: 6 Ti by 0.01 Å inwards; 6 Al by 0.05 Å inwards. The Co stays on the site, and as nearest neighbours has 6 Ti at 2.76 Å and 6 Al at 2.84 Å. By the cell's stress and the host's bulk modulus, each atom of Co would shrink the crystal by 1.9 Å³, or 15% of a mean atom's volume. The Co has a moment of 1.96 μB. A real solute's may fluctuate or be screened, which this calculation can't show, and its size and heat depend on it. The cell has a net moment of 4.13 μB, along the solute's. The host's largest moments, up to 0.13 μB, are on 6 Ti at 2.8 Å and 6 Ti at 4.0 Å from the solute's site.", "On Ti the Co would change the volume by −0.5 Å³, ends 0.65 Å off the site, has a moment of 1.27 μB, and has 3 Al at 2.35 Å and 3 O at 2.69 Å. On O it would change the volume by +14.9 Å³, has next to no moment, and has 6 Ti at 2.22 Å.", "No site between the atoms was calculated. Each cell was relaxed again after the Co had been pushed 0.3 Å off its place, so that no symmetry could hold it. That gained no more than 0.02 eV. A lower form may still have been missed. Zero-point motion and the entropy of vibrations are left out."]}, "run_times": {"this_property": ["Choice of a supercell: 2 s on 16 vCPUs (Intel Xeon).", "r²SCAN single point, 3 runs (8 atoms, 1,728 k-points): 15 to 36 s each on 4 vCPUs (Intel Xeon), summing to 87 s.", "r²SCAN single point, 6 runs (96 atoms): from 39 s (18 k-points, spin-polarised) to 5.3 min (144 k-points, spin-polarised) on 16 vCPUs (AMD EPYC), summing to 13 min.", "r²SCAN relaxation in a fixed cell, 13 runs (96 atoms, 18 k-points): from 20 s (4 steps) to 6.2 min (spin-polarised, 5 steps) on 16 vCPUs, summing to 24 min.", "Together these used 10 vCPU-hours.", "Its runs, timed or not, include those on the perfect crystal, but not any shared ones behind its elements' energies and its competing phases."]}}